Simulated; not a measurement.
{"kind": "a ferroelectric domain wall in a random alloy", "material": "Al₀.₉₂₆Sc₀.₀₃₇Y₀.₀₃₇N", "phase": "wurtzite (P6₃mc), whose non-polar parent has flat hexagonal layers. That phase is assumed, and needn't be the stable one, nor switch in practice", "condition": "on its own relaxed lattice", "wall": "180° wall on (10-10), the zigzag inversion boundary IDB*", "method": "Plane-wave PAW DFT at 0 K, with no applied field and no zero-point energy, in the DFT code, whose builds are named with the runs below. The main method is r²SCAN+rVV10, on whose forces the structures were relaxed. The periodic cell has 216 sites and two walls, and is 25 Å long. It holds one random arrangement (number 1), with the guests spread evenly over the planes, and its lattice is the single domain's, relaxed in the host's shape. The wall's energy is the mean of four walls, from two cells in which the domains have changed places, so that the alloy's local preference for either domain cancels. One wall was then put at four places, 2.7 Å apart, which climbing elastic bands join, with the wall held flat, so that all the rows of atoms in one plane reverse together. A wall that moves row by row meets lower barriers. The learned potential PET-MAD proposed starts and steps. It relaxed 6 shaken copies of each single domain, 11 of each place of the wall and several starting paths for each band, and DFT tried the lowest. A copy of a single domain in which a row had reversed wasn't counted, though in a rich alloy one can be lower. The values in r²SCAN, PBEsol, LDA and HSE06 are single points on the main method's structures, stretched as each one's lattice of the pure host is, which tend to agree better than separate relaxations would. In a rich alloy the pure host's stretch leaves the other methods under stress. The DFT code's energies are on a shifted 2×2×1 k-mesh, at a cutoff of 540 eV (510 in HSE06). Its search for lower electronic states was on for each of those points, which were closed shells, without spin.", "numerical_checks": "One arrangement in a small cell is only a sample. Along one series of AlScN the wall's energy strayed from a smooth trend by up to about 20%. Barriers hold only for the cell that is named, since in AlN eight lone defects' effects on one changed by 100% of their mean size, on average, in a cell of twice the area.", "series": ["The 180° wall on (10-10), the zigzag inversion boundary IDB*, in AlN alloyed with Sc and Y in the ratio 1:1, in arrangement 1, changing the share of its Al that is replaced", "The 180° wall on (10-10), the zigzag inversion boundary IDB*, in AlN with about 8% of its Al replaced, in arrangement 1, changing the guests"], "lab_check": "No measured barrier or binding energy was found, nor any directly measured wall energy, so those are unchecked. The main method met five of six marks on walls' structure and gap, which were set beforehand. At GaN's (10-10) wall one domain's Ga layers lie 7.5 pm along c from the other's N layers, against a measured 8 ± 1 (7% less), and the wall expands by 4.7 pm, against 0 ± 4, which is the miss (1.7% of the planes' spacing; Labat et al., doi:10.1021/acsnano.5b03857). That plane is lower than (11-20), as is seen. The gap there is unchanged within 0.4%, where luminescence suggests a fall of 0.55% (arXiv:1607.04036). That met its mark only barely, so small changes of a gap shouldn't be trusted. In GaN with 31% Sc, the steps between facing columns are 2% larger for the metals, and 15% smaller for N, than those imaged in a film that its authors modelled at that share (arXiv:2312.08645).", "wall_energy_mJ_per_m2": {"r²SCAN+rVV10": 220, "r²SCAN": 209, "PBEsol": 214, "LDA": 226, "HSE06": 210}, "mean_barrier_of_the_three_steps_in_both_directions_mJ_per_m2": {"r²SCAN+rVV10": 523, "r²SCAN": 522, "PBEsol": 478, "LDA": 503, "HSE06": 518}, "agreement": "The methods agree on the sign of the wall's energy, and span 8% of the largest value. The methods agree on the sign of the mean barrier to one step of the wall, and span 9% of the largest value.", "frame": "The wall lies in the xy plane, with the domain A above it and B below, and a step moves it upwards, so that B grows. From the non-polar parent, A's cations are shifted against its anions towards +x, and B's towards −x, and at a 90° wall both towards +z as well. A row is a line of atoms along x.", "steps": [{"band": 1, "cations_in_the_rows_that_reverse": {"Al": 12}, "barrier_upwards_and_downwards_eV": {"r²SCAN+rVV10": [3.022, 2.988], "r²SCAN": [3.019, 2.985], "PBEsol": [2.796, 2.77], "LDA": [2.904, 2.875], "HSE06": [2.987, 2.96]}}, {"band": 2, "cations_in_the_rows_that_reverse": {"Al": 11, "Y": 1}, "barrier_upwards_and_downwards_eV": {"r²SCAN+rVV10": [3.23, 3.344], "r²SCAN": [3.239, 3.345], "PBEsol": [2.941, 3.06], "LDA": [3.044, 3.169], "HSE06": [3.191, 3.311]}}, {"band": 3, "cations_in_the_rows_that_reverse": {"Al": 11, "Sc": 1}, "barrier_upwards_and_downwards_eV": {"r²SCAN+rVV10": [3.058, 2.885], "r²SCAN": [3.062, 2.894], "PBEsol": [2.799, 2.638], "LDA": [2.892, 2.728], "HSE06": [3.031, 2.852]}}], "in_r²SCAN+rVV10": {"lattice_Å": {"a": 3.146, "c": 5.01}, "shift_between_the_domains_as_a_share_of_the_pure_host's": 0.994, "wall's_area_in_the_cell_Å2": 94.6, "pure_host's_wall_energy_mJ_per_m2": 257, "bonds_and_charges": {"about": "An ion's neighbours are the counter-ions within 1.27 times the mean of its three shortest bonds.", "in_a_single_domain": {"Al": {"ions_by_number_of_neighbours": {"4": 100}, "shortest_mean_longest_bond_Å": [1.844, 1.897, 1.977], "least_and_most_Bader_charge": [2.49, 2.5]}, "N": {"least_and_most_Bader_charge": [-2.5, -2.18]}, "Sc": {"ions_by_number_of_neighbours": {"4": 4}, "shortest_mean_longest_bond_Å": [2.013, 2.057, 2.092], "least_and_most_Bader_charge": [1.87, 1.9]}, "Y": {"ions_by_number_of_neighbours": {"4": 4}, "shortest_mean_longest_bond_Å": [2.146, 2.175, 2.217], "least_and_most_Bader_charge": [1.97, 1.97]}}, "within_2.9_Å_of_the_walls": {"Al": {"ions_by_number_of_neighbours": {"4": 45}, "shortest_mean_longest_bond_Å": [1.83, 1.892, 2.027], "least_and_most_Bader_charge": [2.49, 2.51]}, "N": {"least_and_most_Bader_charge": [-2.51, -2.34]}, "Sc": {"ions_by_number_of_neighbours": {"4": 1}, "shortest_mean_longest_bond_Å": [2.047, 2.07, 2.13], "least_and_most_Bader_charge": [1.9, 1.9]}, "Y": {"ions_by_number_of_neighbours": {"4": 2}, "shortest_mean_longest_bond_Å": [2.139, 2.176, 2.288], "least_and_most_Bader_charge": [1.98, 1.98]}}}}, "gap_on_the_k-mesh,_which_misses_Γ,_in_a_single_domain_and_with_the_walls_eV": {"r²SCAN+rVV10": [4.84, 4.58], "HSE06": [5.74, 5.52]}, "structure_in_r²SCAN+rVV10": {"about": "The atoms within 2.9 Å of the plane where the domains were joined, in Å.", "cell": [[10.02, 0.0, 0.0], [0.0, 9.438, 0.0], [0.096, 1.566, 24.578]], "atoms": ["Al -0.379 6.280 -1.827", "N 2.743 6.284 -1.862", "Al -0.389 0.007 -1.823", "N 2.730 -0.018 -1.720", "Al -0.376 3.171 -1.821", "N 2.748 3.199 -1.798", "Al 4.650 6.279 -1.786", "N 7.755 6.283 -1.837", "Al 4.651 0.019 -1.739", "N 7.753 0.004 -1.823", "Al 4.643 3.158 -1.796", "N 7.752 3.167 -1.853", "Al 2.096 7.804 -0.984", "N 0.169 7.865 -0.985", "Al 2.109 1.635 -0.991", "N 0.179 1.584 -0.987", "Al 2.164 4.742 -0.929", "N 0.232 4.730 -0.939", "Al 7.201 7.861 -0.971", "N 5.268 7.857 -0.930", "Al 7.190 1.592 -0.987", "N 5.256 1.601 -0.919", "Al 7.148 4.720 -0.980", "N 5.224 4.718 -0.926", "Al 0.264 7.807 0.917", "N 2.145 7.623 0.839", "Al 0.278 1.640 0.911", "N 2.159 1.810 0.837", "Al 0.348 4.723 0.959", "N 2.267 4.724 0.955", "Al 5.447 7.848 0.955", "N 7.371 7.853 0.928", "Al 5.448 1.607 0.952", "N 7.370 1.607 0.891", "Al 5.354 4.718 0.948", "N 7.275 4.709 0.889", "Y 2.793 9.436 1.779", "N -0.167 9.445 1.826", "Al 2.862 3.198 1.806", "N -0.265 3.179 1.838", "Al 2.862 6.244 1.806", "N -0.268 6.265 1.850", "Al 7.901 9.473 1.782", "N 4.996 9.448 1.801", "Al 7.877 3.180 1.788", "N 4.772 3.145 1.823", "Al 7.872 6.238 1.774", "N 4.762 6.300 1.804"]}, "run_times": ["r²SCAN+rVV10 relaxation of the unit cell, with starts or steps proposed by the learned potential PET-MAD, and its Berry phases (4 atoms): 26 s on 8 vCPUs (AMD EPYC).", "r²SCAN+rVV10 relaxations and elastic bands of a clean wall in the DFT code, with starts or steps proposed by the learned potential PET-MAD (36 atoms): 259 s on 8 vCPUs (AMD EPYC).", "r²SCAN+rVV10 single points, with a search for lower electronic states (36 atoms): 39 s on 8 vCPUs (AMD EPYC).", "r²SCAN+rVV10 relaxations of the alloy's two single domains, in the DFT code, with starts or steps proposed by the learned potential PET-MAD (216 atoms): 238 s on 16 vCPUs (AMD EPYC).", "r²SCAN+rVV10 relaxations of the alloy with the wall at one place, in the DFT code, with starts or steps proposed by the learned potential PET-MAD, 5 runs (216 atoms): 189 to 263 s each on 16 vCPUs (AMD EPYC).", "r²SCAN+rVV10 elastic bands of one step of the wall, in the DFT code, with starts or steps proposed by the learned potential PET-MAD, 3 runs (216 atoms): 1,223 to 2,563 s each on 16 vCPUs (AMD EPYC).", "r²SCAN+rVV10 single points, with a search for lower electronic states (216 atoms): 1,306 s on 16 vCPUs (AMD EPYC).", "r²SCAN relaxation of the unit cell, with starts or steps proposed by the learned potential PET-MAD, and its Berry phases (4 atoms): 22 s on 8 vCPUs (AMD EPYC).", "r²SCAN single points, with a search for lower electronic states (216 atoms): 1,099 s on 16 vCPUs (AMD EPYC).", "PBEsol relaxation of the unit cell, with starts or steps proposed by the learned potential PET-MAD, and its Berry phases (4 atoms): 20 s on 8 vCPUs (AMD EPYC).", "PBEsol single points, with a search for lower electronic states (216 atoms): 427 s on 16 vCPUs (Intel Xeon).", "LDA relaxation of the unit cell, with starts or steps proposed by the learned potential PET-MAD, and its Berry phases (4 atoms): 17 s on 8 vCPUs (AMD EPYC).", "LDA single points, with a search for lower electronic states (216 atoms): 290 s on 16 vCPUs (AMD EPYC).", "HSE06 relaxation of the unit cell, with starts or steps proposed by the learned potential PET-MAD (4 atoms): 19 s on 8 vCPUs (AMD EPYC).", "HSE06 single points, with a search for lower electronic states (216 atoms): 153 s on one H200."]}